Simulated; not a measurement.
{"formula": "YCuZnAs2", "space_group": "P3m1", "property": "relaxed structure and formation energy", "method": {"name": "r²SCAN", "program": "dft", "known_error": "On compounds other than oxides and halides in our tests, it missed measured formation enthalpies by 0.06 eV per atom and volumes by 1.6% on average. Its competing phases and elements may have used any of our builds. Put on one zero, their energies agreed within 0.13 meV per atom in nine of ten, but about one magnetic run in fifty ended in another state."}, "notes": ["A learned potential took the relaxation's first steps, and DFT finished it. No distortion of lower symmetry was looked for, except any that an order of spins or orbitals brings, so the crystal may be unstable against one.", "The hull is built from a list of measured and predicted phases of these elements, in the same method. Most of those were relaxed by a learned potential and then loosely by DFT, which in a few left the potential's cell as it was.", "In our tests the cohesive energies of 22 transition metals missed by 0.4 eV per atom on average, and a compound carries its elements' errors in proportion.", "A label such as As1 counts that element's sites, in the structure's order.", "Our list of phases has no other structure of this formula, so none was compared.", "The relaxed crystal is itself among the listed phases, one from the Materials Project."], "caution": "Some of these results are doubtful; see the notes after them.", "structure": {"cell": {"a": 4.092, "c": 6.717}, "sites": [["Y", "1a", 0, 0, 0], ["Cu", "1b", "1/3", "2/3", 0.3427], ["Zn", "1c", "2/3", "1/3", 0.6059], ["As", "1b", "1/3", "2/3", 0.731], ["As", "1c", "2/3", "1/3", 0.2377]], "relaxed_in": "r²SCAN", "before_relaxation": {"source": "a calculated one from the Materials Project", "space_group": "P3m1", "cell": {"a": 4.118, "c": 6.736}, "sites": [["Y", "1a", 0, 0, 0], ["Cu", "1b", "1/3", "2/3", 0.3437], ["Zn", "1c", "2/3", "1/3", 0.6061], ["As", "1b", "1/3", "2/3", 0.732], ["As", "1c", "2/3", "1/3", 0.2355]]}}, "values": {"formation_energy_eV_per_atom": -0.812, "energy_above_hull_meV_per_atom": 9, "cohesive_energy_eV_per_atom": 3.86, "band_gap_eV": 0.2, "gap_is_direct": false, "least_direct_gap_eV": 0.78, "density_g_per_cm3": 6.27, "volume_Å3_per_atom": 19.48, "magnetic_order": "none", "dimensions_of_bonding": 3, "is_polar": true, "nearest_neighbours_Å": {"Cu–As": 2.47, "Zn–As": 2.47, "Y–As": 2.85}, "neighbours": {"Y": "6 As (3 at 2.85 and 3 at 2.97 Å) and 3 Cu at 3.30 Å [YAs₆ octahedron]", "Cu": "4 As (3 at 2.47 and 1 at 2.61 Å), 3 Zn at 2.95 Å and 3 Y at 3.30 Å [CuAs₄ tetrahedron]", "Zn": "4 As (1 at 2.47 and 3 at 2.51 Å) and 3 Cu at 2.95 Å [ZnAs₄ tetrahedron]", "As1": "3 Zn at 2.51 Å, 1 Cu at 2.61 Å and 3 Y at 2.97 Å", "As2": "3 Cu at 2.47 Å, 1 Zn at 2.47 Å and 3 Y at 2.85 Å"}, "shortest_distances_of_other_pairs_Å": {"Y–Zn": 3.55}, "lowest_mixture_of_other_formulas": [{"formula": "YAs", "space_group": "Fm-3m", "share_of_atoms": 0.367, "formation_energy_eV_per_atom": -1.816, "structure_is_from": "the Materials Project"}, {"formula": "Cu3Zn", "space_group": "Pm-3m", "share_of_atoms": 0.267, "formation_energy_eV_per_atom": -0.076, "structure_is_by_analogy": true}, {"formula": "ZnAs2", "space_group": "P2_1/c", "share_of_atoms": 0.25, "formation_energy_eV_per_atom": -0.223, "structure_is_from": "the Materials Project"}, {"formula": "YZn3As3", "space_group": "P6_3/mmc", "share_of_atoms": 0.117, "formation_energy_eV_per_atom": -0.68, "structure_is_by_analogy": true}], "energy_above_that_mixture_meV_per_atom": 9}, "notes_on_the_results": {"notes": ["With a gap as narrow as this crystal's, r²SCAN can put the wrong valley lowest, as it does in Ge.", "Through its 6 As, Y shares edges with 6 Y, 3 Cu and 3 Zn, and corners with 6 Cu and 6 Zn. Through its 4 As, Cu shares edges with 3 Y and 3 Zn, and corners with 6 Y and 6 Cu (Cu–As–Cu 112°). Through its 4 As, Zn shares edges with 3 Y and 3 Cu, and corners with 6 Y and 6 Zn (Zn–As–Zn 109°).", "The formation energy is relative to hcp Y (ferromagnetic in r²SCAN, unlike the real metal; the moments lower that metal by about 40 meV per Y atom), fcc Cu, hcp Zn and black As (not its usual form).", "No moments survive from a start with parallel spins.", "The band gap is indirect, from Γ to L. The least direct gap lies at Γ.", "In r²SCAN, a gap as narrow as this crystal's is often half the real one, or less."]}, "run_times": {"relaxation_and_ground_state": ["r²SCAN single point, 5 runs (5 atoms): from 5 s (144 k-points, light settings) to 12 s (576 k-points) on 4 vCPUs (AMD EPYC), summing to 48 s.", "r²SCAN relaxation (5 atoms, 240 k-points, 5 steps): 18 s on 4 vCPUs (AMD EPYC).", "r²SCAN single point with band energies, 3 runs (5 atoms, 288 k-points): from 8 s (bands at 15 k-points) to 20 s (bands at 174 k-points) on 4 vCPUs (AMD EPYC), summing to 39 s.", "Together these used 7.0 vCPU-minutes."]}}